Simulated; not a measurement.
{"formula": "Sc4Zr", "space_group": "Cmmm", "property": "Bader charges", "method": {"name": "r²SCAN, with Bader's analysis of the density", "program": "our DFT code", "known_error": "In our tests on over 100 crystals, our DFT code's and VASP's mean charges of an element differed by 0.01 e in the median, and by about 0.3 e at most, in perchlorates, where our DFT code's match a calculation with all the electrons."}, "notes": ["Sites are numbered by element in the order of the structure's list, and are given only where an element's atoms differ by 0.05 e or more.", "A Bader charge is not an oxidation state: in a salt it's usually smaller, and in an alloy it also counts how the atoms share the space.", "Our own script averages the atoms' charges, and gives any maximum of the density on a bond between two like atoms of a non-metal or metalloid to those atoms.", "The remaining notes are on the crystal's structure and ground state.", "r²SCAN can give a metal moments that are too large, or that the real one lacks, and can choose the wrong order."], "caution": "Some of these results are doubtful; see the notes after them.", "values": {"mean_charges_e": null}, "structure": {"cell": {"a": 4.99, "b": 15.282, "c": 3.203}, "sites": [["Sc", "4i", 0, 0.1993, 0], ["Sc", "4j", 0, 0.395, 0.5], ["Zr", "2a", 0, 0, 0]], "relaxed_in": "r²SCAN", "starting_structure": "a calculated one from the Alexandria database"}, "ground_state": {"method": "r²SCAN", "program": "our DFT code", "energy_above_hull_meV_per_atom": 77, "magnetic_order": "antiferromagnetic"}, "notes_on_the_results": {"notes": ["A run for this analysis departs from the ground state's: a moment differs by 0.69 μB. So one of the two isn't converged, or they are in different states. For that reason its figures, which follow, don't count as the crystal's values.", "Bader charges, in e, as each element's mean: Sc +0.46 and Zr −1.69.", "The density has maxima away from the nuclei, whose 0.14 electrons per formula unit belong to no atom.", "Where an element's atoms differ, their charges by site are: Sc1 −0.09 and Sc2 +1.01.", "The atoms' regions have mean volumes, in Å³, of: Sc 20.3 and Zr 39.8.", "The remaining notes are on the crystal's structure and ground state.", "In its magnetic order, a distortion shifts atoms by up to 0.01 Å, which is averaged out in the structure that is given."]}, "run_times": {"this_property": ["Our DFT code, r²SCAN single point with Bader charges, 2 runs (10 atoms, 384 k-points, spin-polarised): 3.5 to 5.2 min each on 16 vCPUs (Intel Xeon)."]}}